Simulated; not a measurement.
{"formula": "K2CeO3", "space_group": "C2/m", "property": "band gap", "method": {"name": "HSE06, without phonons or spin–orbit coupling, but for the values that name the coupling", "program": "dft", "known_error": "In our three tests on gaps that end in an empty f level, HSE06 without spin–orbit coupling lay 0 to 1.1 eV above the measured optical gap."}, "notes": ["Coordinates of k are in the reciprocal axes of the conventional cell."], "values": {"band_gap_eV": 4.2, "gap_type": "indirect, but nearly direct", "valence_top_at": "Γ", "conduction_bottom_at": "zone-boundary point k = (0, 0, 0.5)", "least_direct_gap_eV": 4.21, "least_direct_gap_at": "Γ", "band_gap_with_spin_orbit_eV": 4.13}, "structure": {"cell": {"a": 6.267, "b": 10.814, "c": 6.565, "beta": 109}, "sites": [["K", "2a", 0, 0, 0], ["K", "2d", 0, 0.5, 0.5], ["K", "4g", 0, 0.344, 0], ["Ce", "4h", 0, 0.1673, 0.5], ["O", "4i", 0.1818, 0, 0.6942], ["O", "8j", 0.2397, 0.1931, 0.3047]], "relaxed_in": "r²SCAN", "starting_structure": "a calculated one, made by putting other elements into a structure from the Materials Project or the Crystallography Open Database and relaxing it with the learned potential PET-OMat"}, "ground_state": {"method": "r²SCAN", "program": "dft", "energy_above_hull_meV_per_atom": 0, "band_gap_eV": 2.62, "magnetic_order": "none"}, "notes_on_the_results": {"notes": ["The gap with spin–orbit coupling is HSE06's, less the 0.07 eV that the coupling takes from the gap in r²SCAN on this structure."]}, "run_times": {"this_property": ["HSE06 single point with band energies (12 atoms, 45 k-points, bands at 5 k-points): 48 s on 16 vCPUs (Intel Xeon 6975P-C).", "r²SCAN+SOC single point with band energies (12 atoms, 45 k-points, with a search for the band edges over many further k-points): 14 s on 16 vCPUs (AMD EPYC).", "Together these used 17 vCPU-minutes.", "Of these, the runs added for a study of the band edges with spin–orbit coupling (methods run: r²SCAN+SOC) used 3.7 vCPU-minutes.", "A calculation may also rest on runs that weren't added for it."]}}